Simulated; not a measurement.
{"formula": "In2GaF5", "space_group": "C2/c", "property": "refractive index and optical absorption", "method": {"name": "r²SCAN+rVV10 by independent particles, moved to HSE06's gap, without excitons, local fields, phonons or spin–orbit coupling", "program": "dft", "known_error": "In our tests on 54 crystals with direct gaps over 1.2 eV, it missed the refractive index measured below the gap by 3% on average, while Abbe numbers were about a quarter too high, and absorption near the edge was often only half the measured."}, "notes": ["Local fields would lower the index and the absorption most for light polarised perpendicular to its layers. In our tests on four layered semiconductors, that index less the one within the layers was 0.2 to 0.6 too high, so a large birefringence may be half the real one, and a small one many times too small or of the wrong sign.", "The onsets share the error of HSE06's gap. In our tests on 31 oxides and halides of Zn, Cd, Ga, In, Ge, Sn or Sb, HSE06's gap was nearly always narrower than the measured one, by 0.55 eV on average.", "Coordinates of k are in the reciprocal axes of the conventional cell.", "The remaining notes are on the crystal's structure and ground state.", "The gap of a halide in r²SCAN+rVV10 is typically 25 to 35% too narrow, by our tests."], "caution": "The crystal's structure or ground state is in some doubt; see the notes after the results.", "values": {"refractive_index_at_long_wavelengths": 1.98, "electronic_permittivity": 3.93, "refractive_index_at_589_nm": 2.12, "refractive_index_at_589_nm_by_polarisation": {"perpendicular to the bc plane": 1.98, "along b": 2.07, "along c": 2.29}, "birefringence_at_long_wavelengths": 0.202, "birefringence_at_589_nm": 0.308, "abbe_number": 8.8, "onset_of_direct_absorption_at_1_per_μm_eV": 3.24, "onset_above_band_gap_eV": 0.33, "onset_of_direct_absorption_at_10_per_μm_eV": 3.59, "direct_absorption_at_589_nm_per_μm": 0, "efficiency_of_an_ideal_solar_cell_0.5_μm_thick_by_direct_absorption_percent": 2.2}, "structure": {"cell": {"a": 17.785, "b": 4.967, "c": 7.229, "beta": 123.61}, "sites": [["In", "8f", 0.1591, 0.5361, 0.5122], ["Ga", "4a", 0, 0, 0], ["F", "4e", 0, 0.8447, 0.25], ["F", "8f", 0.062, 0.3107, 0.1622], ["F", "8f", 0.111, 0.1574, 0.6039]], "relaxed_in": "r²SCAN+rVV10", "starting_structure": "a calculated one from the Alexandria database"}, "ground_state": {"method": "r²SCAN+rVV10", "program": "dft", "energy_above_hull_meV_per_atom": 35, "magnetic_order": "none"}, "notes_on_the_results": {"notes": ["Every transition is moved up by 0.52 eV, which makes the least direct gap 3.19 eV, as in HSE06. The band gap in HSE06 is 2.91 eV, and without phonons nothing is absorbed between the two.", "The transition across r²SCAN+rVV10's least direct gap, at a point near k = (1.06, 0.34, −0.09), is weak: its Kane energy 2|p|²/m is 0.21 eV, as a mean over polarisations. The first transition at that point whose mean Kane energy is 1 eV or more lies 0.57 eV higher.", "Some polarisation reaches 1 per μm at 3.20 eV, and at 3.51 eV all of them do, a spread of 0.32 eV. The first polarisation lies at 3° from c and the last perpendicular to the bc plane, 89° apart.", "Up to 10 eV, the mean ε₂, smoothed, has peaks of 6.5 at 3.8 eV and 1.7 at 8.1 eV.", "Sunlight (AM1.5G) offers 2.4 mA/cm² above the band gap of 2.91 eV, of which a film 500 nm thick on a mirror, with no reflection at its front, absorbs 0.9 by direct transitions. With only the radiative loss of a perfect absorber with that gap, a film's efficiency would be 2.2%.", "The remaining notes are on the crystal's structure and ground state.", "The crystal's relaxation moved far from the starting structure."]}, "run_times": {"this_property": ["HSE06 single point with band energies (16 atoms, 50 k-points, bands at 7 k-points): 32 s on 16 vCPUs (AMD EPYC).", "r²SCAN+rVV10 single point with independent-particle optics, 2 runs (16 atoms, 72 k-points): 37 s (1 k-point for the optics, 28 empty bands) and 11 min (55 empty bands) on 4 vCPUs (AMD EPYC).", "Together these used 56 vCPU-minutes."]}}